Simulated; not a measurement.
{"formula": "C17H20Br2O", "space_group": "P2_1", "property": "electric field gradients and quadrupole couplings", "method": {"name": "r²SCAN+rVV10", "program": "dft", "known_error": "In our tests on 74 crystals, 83 quadrupole couplings of various elements lay typically 10% from the measured ones, and within 25% four times in five, though small ones can be far off."}, "notes": ["The gradients are for atoms at rest. Vzz is the tensor's principal value of largest size. A coupling is the size of eQVzz/h, for the isotope's tabulated quadrupole moment Q (Stone, IAEA, INDC(NDS)-0833, 2021). A site's number counts its element's sites in the structure's order.", "Our tests had no ²H. Where water or a CH₃, NH₃ or NH₄ group turns, a measured coupling is an average, and can be far smaller.", "The remaining notes are on the crystal's structure and ground state.", "In a crystal of molecules, the gap in r²SCAN+rVV10 was typically 35 to 45% narrower than by G₀W₀ in our tests."], "caution": "Some of these results are doubtful; see the notes after them.", "values": {"sites": {"C1": {"Vzz_1e21_V_per_m2": 3.11, "asymmetry": 0.27}, "C2": {"Vzz_1e21_V_per_m2": 2.62, "asymmetry": 0.21}, "C3": {"Vzz_1e21_V_per_m2": 2.7, "asymmetry": 0.2}, "C4": {"Vzz_1e21_V_per_m2": 0.7, "asymmetry": 0.21}, "C5": {"Vzz_1e21_V_per_m2": 2.86, "asymmetry": 0.14}, "C6": {"Vzz_1e21_V_per_m2": -0.63, "asymmetry": 0.76}, "C7": {"Vzz_1e21_V_per_m2": 2.38, "asymmetry": 0.49}, "C8": {"Vzz_1e21_V_per_m2": -0.71, "asymmetry": 0.83}, "C9": {"Vzz_1e21_V_per_m2": 2.76, "asymmetry": 0.24}, "C10": {"Vzz_1e21_V_per_m2": 0.74, "asymmetry": 0.25}, "C11": {"Vzz_1e21_V_per_m2": 1.2, "asymmetry": 0.6}, "C12": {"Vzz_1e21_V_per_m2": -0.59, "asymmetry": 0.72}, "C13": {"Vzz_1e21_V_per_m2": 4.83, "asymmetry": 0.34}, "C14": {"Vzz_1e21_V_per_m2": 0.44, "asymmetry": 0.29}, "C15": {"Vzz_1e21_V_per_m2": 4.95, "asymmetry": 0.2}, "C16": {"Vzz_1e21_V_per_m2": 5.08, "asymmetry": 0.17}, "C17": {"Vzz_1e21_V_per_m2": 0.9, "asymmetry": 0.24}, "H1": {"Vzz_1e21_V_per_m2": 2.9, "asymmetry": 0.07, "isotope": "2H", "quadrupole_coupling_size_MHz": 0.201, "highest_NQR_line_MHz": 0.154}, "H2": {"Vzz_1e21_V_per_m2": 2.7, "asymmetry": 0.02, "isotope": "2H", "quadrupole_coupling_size_MHz": 0.187, "highest_NQR_line_MHz": 0.141}, "H3": {"Vzz_1e21_V_per_m2": 2.78, "asymmetry": 0.03, "isotope": "2H", "quadrupole_coupling_size_MHz": 0.192, "highest_NQR_line_MHz": 0.145}, "H4": {"Vzz_1e21_V_per_m2": 2.77, "asymmetry": 0.03, "isotope": "2H", "quadrupole_coupling_size_MHz": 0.191, "highest_NQR_line_MHz": 0.145}, "H5": {"Vzz_1e21_V_per_m2": 2.74, "asymmetry": 0.02, "isotope": "2H", "quadrupole_coupling_size_MHz": 0.19, "highest_NQR_line_MHz": 0.143}, "H6": {"Vzz_1e21_V_per_m2": 2.87, "asymmetry": 0.07, "isotope": "2H", "quadrupole_coupling_size_MHz": 0.198, "highest_NQR_line_MHz": 0.152}, "H7": {"Vzz_1e21_V_per_m2": 2.84, "asymmetry": 0.07, "isotope": "2H", "quadrupole_coupling_size_MHz": 0.196, "highest_NQR_line_MHz": 0.15}, "H8": {"Vzz_1e21_V_per_m2": 2.55, "asymmetry": 0.01, "isotope": "2H", "quadrupole_coupling_size_MHz": 0.176, "highest_NQR_line_MHz": 0.132}, "H9": {"Vzz_1e21_V_per_m2": 2.74, "asymmetry": 0.02, "isotope": "2H", "quadrupole_coupling_size_MHz": 0.189, "highest_NQR_line_MHz": 0.143}, "H10": {"Vzz_1e21_V_per_m2": 2.83, "asymmetry": 0.04, "isotope": "2H", "quadrupole_coupling_size_MHz": 0.195, "highest_NQR_line_MHz": 0.149}, "H11": {"Vzz_1e21_V_per_m2": 2.77, "asymmetry": 0.04, "isotope": "2H", "quadrupole_coupling_size_MHz": 0.191, "highest_NQR_line_MHz": 0.145}, "H12": {"Vzz_1e21_V_per_m2": 2.61, "asymmetry": 0.01, "isotope": "2H", "quadrupole_coupling_size_MHz": 0.18, "highest_NQR_line_MHz": 0.136}, "H13": {"Vzz_1e21_V_per_m2": 2.72, "asymmetry": 0.02, "isotope": "2H", "quadrupole_coupling_size_MHz": 0.188, "highest_NQR_line_MHz": 0.142}, "H14": {"Vzz_1e21_V_per_m2": 2.92, "asymmetry": 0.07, "isotope": "2H", "quadrupole_coupling_size_MHz": 0.202, "highest_NQR_line_MHz": 0.155}, "H15": {"Vzz_1e21_V_per_m2": 2.71, "asymmetry": 0.03, "isotope": "2H", "quadrupole_coupling_size_MHz": 0.187, "highest_NQR_line_MHz": 0.141}, "H16": {"Vzz_1e21_V_per_m2": 2.65, "asymmetry": 0.02, "isotope": "2H", "quadrupole_coupling_size_MHz": 0.183, "highest_NQR_line_MHz": 0.138}, "H17": {"Vzz_1e21_V_per_m2": 2.79, "asymmetry": 0.02, "isotope": "2H", "quadrupole_coupling_size_MHz": 0.193, "highest_NQR_line_MHz": 0.146}, "H18": {"Vzz_1e21_V_per_m2": 2.7, "asymmetry": 0.04, "isotope": "2H", "quadrupole_coupling_size_MHz": 0.187, "highest_NQR_line_MHz": 0.142}, "H19": {"Vzz_1e21_V_per_m2": 2.8, "asymmetry": 0.04, "isotope": "2H", "quadrupole_coupling_size_MHz": 0.193, "highest_NQR_line_MHz": 0.147}, "H20": {"Vzz_1e21_V_per_m2": 2.76, "asymmetry": 0.04, "isotope": "2H", "quadrupole_coupling_size_MHz": 0.191, "highest_NQR_line_MHz": 0.145}, "O": {"Vzz_1e21_V_per_m2": -17.0, "asymmetry": 0.34, "isotope": "17O", "quadrupole_coupling_size_MHz": 10.5, "highest_NQR_line_MHz": 3.09}, "Br1": {"Vzz_1e21_V_per_m2": 70.1, "asymmetry": 0.05, "Vzz_axis": "towards a neighbouring C", "isotope": "79Br", "quadrupole_coupling_size_MHz": 523, "highest_NQR_line_MHz": 262}, "Br2": {"Vzz_1e21_V_per_m2": 73.8, "asymmetry": 0.06, "Vzz_axis": "towards a neighbouring C", "isotope": "79Br", "quadrupole_coupling_size_MHz": 551, "highest_NQR_line_MHz": 275}}}, "structure": {"cell": {"a": 10.316, "b": 6.892, "c": 11.626, "beta": 110.55}, "sites": [["C", "2a", 0.0145, 0.0028, 0.018], ["C", "2a", 0.0394, 0.5121, 0.7949], ["C", "2a", 0.0566, 0.0102, 0.1455], ["C", "2a", 0.1168, 0.0018, 0.9532], ["C", "2a", 0.1274, 0.4975, 0.0487], ["C", "2a", 0.176, 0.8571, 0.5177], ["C", "2a", 0.1811, 0.5078, 0.8616], ["C", "2a", 0.2198, 0.8131, 0.6551], ["C", "2a", 0.2228, 0.5, 0.9896], ["C", "2a", 0.2468, 0.5973, 0.6741], ["C", "2a", 0.2818, 0.7857, 0.4621], ["C", "2a", 0.2887, 0.5059, 0.8018], ["C", "2a", 0.3237, 0.5743, 0.4897], ["C", "2a", 0.3321, 0.2989, 0.7782], ["C", "2a", 0.3543, 0.5257, 0.6229], ["C", "2a", 0.3858, 0.3188, 0.6721], ["C", "2a", 0.431, 0.1942, 0.889], ["H", "2a", 0.0017, 0.5189, 0.6955], ["H", "2a", 0.0754, 0.7885, 0.4699], ["H", "2a", 0.1022, 0.8738, 0.8947], ["H", "2a", 0.1033, 0.13, 0.8948], ["H", "2a", 0.1392, 0.858, 0.6904], ["H", "2a", 0.1663, 0.0167, 0.1993], ["H", "2a", 0.1631, 0.4918, 0.1483], ["H", "2a", 0.1522, 0.5218, 0.6162], ["H", "2a", 0.1622, 1.0133, 0.5019], ["H", "2a", 0.2227, 1.0006, 0.0187], ["H", "2a", 0.2444, 0.8077, 0.3629], ["H", "2a", 0.2363, 0.2131, 0.7396], ["H", "2a", 0.3142, 0.8931, 0.7056], ["H", "2a", 0.3322, 0.4962, 0.0438], ["H", "2a", 0.3767, 0.8715, 0.4999], ["H", "2a", 0.3813, 0.5803, 0.8629], ["H", "2a", 0.3854, 0.1781, 0.9601], ["H", "2a", 0.4065, 0.532, 0.4574], ["H", "2a", 0.4554, 0.0501, 0.8633], ["H", "2a", 0.4724, 0.7758, 0.0729], ["O", "2a", 0.441, 0.194, 0.6328], ["Br", "2a", 0.1672, 0.4015, 0.3917], ["Br", "2a", 0.4592, 0.1504, 0.2853]], "relaxed_in": "r²SCAN+rVV10", "starting_structure": "a measured one from the Crystallography Open Database"}, "ground_state": {"method": "r²SCAN+rVV10", "program": "dft", "energy_above_hull_meV_per_atom": 120, "magnetic_order": "none"}, "notes_on_the_results": {"notes": ["By Löwdin's projections, Br1's p orbital along the axis of Vzz holds 1.25 electrons, and the two across it 1.96 each on average; Br2's p orbital along the axis of Vzz holds 1.24 electrons, and the two across it 1.95 each on average. These counts move charge from anions to cations, so they compare only between sites with like neighbours, and to about 0.03 electron. In our tests such counts followed large changes of a gradient, but not always those of about 10%.", "Where the asymmetry is near 1, Vzz's sign and axis say little."]}, "run_times": {"this_property": ["r²SCAN+rVV10 single point with electric field gradients (80 atoms, 48 k-points): 39 s on 16 vCPUs (Intel Xeon).", "r²SCAN+rVV10 single point (80 atoms, 48 k-points): 83 s on 16 vCPUs (Intel Xeon).", "Together these used 33 vCPU-minutes."]}}